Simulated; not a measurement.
{"formula": "K2AgSnF8", "space_group": "P-1", "property": "magnetic ground state among collinear orders", "method": {"name": "r²SCAN", "program": "dft", "known_error": "On insulators without a U in our tests, it told rightly whether a magnet has a net moment or is an antiferromagnet in 124 of 135, missed measured ordered moments by 0.4 μB on average, and gave an order to 9 of 22 that really have none. Its competing phases and elements may have used any of our builds. Put on one zero, their energies agreed within 0.13 meV per atom in nine of ten, but about one magnetic run in fifty ended in another state."}, "notes": ["The moments are spins alone, and a site's is that within a sphere whose radius is about 0.4 of its atom's shortest bond.", "A label such as F2 counts that element's sites, in the structure's order.", "The values with spin–orbit coupling rest on a further run, with no atom moved and the spins started along c. All the others leave it out."], "caution": "Some of these results are doubtful; see the notes after them.", "values": {"magnetic_order": "antiferromagnetic", "kind_of_order_is_decided_in_this_method": false, "net_moment_μB_per_formula_unit": 0.0, "site_moments_μB": {"Ag": [0.53, -0.53], "F2": [0.07, -0.07], "F3": [0.12, -0.12]}, "with_spin_orbit": {"sizes_of_spin_moments_μB": {"Ag": 0.53}}, "without_it_on_the_same_k_points": {"sizes_of_spin_moments_μB": {"Ag": 0.53}}, "list_of_orders": [{"order": "the ground state's order (spins opposed in none of the Ag–Ag pairs at 4.92 Å, all at 5.73 Å and none at 7.45 Å)", "energy_meV_per_magnetic_atom": -0.5}, {"order": "spins opposed in none of the Ag–Ag pairs at 4.92 Å, all at 5.73 Å and all at 7.45 Å", "energy_meV_per_magnetic_atom": -0.5}, {"order": "spins opposed in all of the Ag–Ag pairs at 4.92 Å, none at 5.73 Å and none at 7.45 Å", "energy_meV_per_magnetic_atom": -0.4}, {"order": "spins opposed in all of the Ag–Ag pairs at 4.92 Å, none at 5.73 Å and all at 7.45 Å", "energy_meV_per_magnetic_atom": -0.4}, {"order": "parallel spins", "energy_meV_per_magnetic_atom": 0}]}, "structure": {"cell": {"a": 4.917, "b": 5.734, "c": 7.448, "alpha": 86.91, "beta": 90.06, "gamma": 86.24}, "sites": [["K", "2i", 0.4292, 0.503, 0.7412], ["Ag", "1a", 0, 0, 0], ["Sn", "1b", 0, 0, 0.5], ["F", "2i", 0.1256, 0.2642, 0.3501], ["F", "2i", 0.1431, 0.1187, 0.7309], ["F", "2i", 0.2923, 0.7402, 0.0124], ["F", "2i", 0.3358, 0.8072, 0.4649]], "relaxed_in": "r²SCAN", "starting_structure": "a calculated one from the Alexandria database"}, "ground_state": {"method": "r²SCAN", "program": "dft", "energy_above_hull_meV_per_atom": 62}, "notes_on_the_results": {"notes": ["By their coarse meshes of k-points, the list's energies can be several meV off.", "The lowest orders that were compared lie within 1 meV per magnetic atom of each other, so in this method the crystal would order only below about 10 K, if at all, unless other pairs of spins couple more strongly.", "The magnetic order is undecided, since the lowest states are too close to rank with confidence. One of them has a net moment of 1.0 μB per formula unit, and the values are for another. Spins are parallel out to 4.92 Å, and opposed in all of the Ag–Ag pairs at 5.73 Å and in all at 7.31 Å. The spins form alternating (010) layers, 5.7 Å apart.", "This is the lowest state found from nine collinear starts. The list's distances and energies, per Ag, are from rougher runs with fewer k-points, on the structure relaxed from parallel spins. With the full k-points, and relaxed only where that promised a gain, this state lies 0.5 meV per Ag below parallel spins. Relaxing this order promised next to no gain, so its structure is the one to which the parallel start relaxed. The gap depends on the order: in r²SCAN and on the same k-points, another state, with a net moment of 1.0 μB per formula unit, has a gap that is 0.08 eV narrower. The list leaves out further states, from 0.0 up.", "Without a U, the gap in r²SCAN of a compound with moments on an open d shell can be several times too narrow."]}}